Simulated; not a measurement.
{"formula": "CaFe2O4", "space_group": "Fd-3m", "property": "band gap", "method": {"name": "HSE06, without phonons or spin–orbit coupling", "program": "dft", "known_error": "In our tests on 44 magnetic insulators of 3d metals, HSE06 missed the measured gap, mostly an edge of absorption, by 0.7 eV on average, and was usually too wide."}, "notes": ["Whether the gap is direct is judged in the zone of the magnetic cell, which is twice as large as the crystal's primitive cell and folds its bands.", "Excitations within a partly filled d shell can absorb light far below this gap.", "The remaining notes are on the crystal's structure and ground state.", "r²SCAN+U can choose the wrong magnetic order, or give one to a crystal that really has none."], "caution": "The crystal's structure or ground state is in some doubt; see the notes after the results.", "values": {"band_gap_eV": 3.43, "gap_type": "direct", "least_direct_gap_eV": 3.43, "sizes_of_the_largest_moments_within_atomic_spheres_μB": {"Fe": 4.07}}, "measured": ["Measured on CaFe2O4 (Pnma): band gap 1.9 eV (p-type).", "Measured on CaFe2O4 (orthorhombic, Pnma): band gap 1.9 eV.", "Measured on CaFe2O4 (Pnma): ordered moment 4 μB (for Fe, 4.2 K)."], "structure": {"origin_choice": 2, "cell": {"a": 8.807}, "sites": [["Ca", "8a", 0.125, 0.125, 0.125], ["Fe", "16d", 0.5, 0.5, 0.5], ["O", "32e", 0.268, 0.268, 0.268]], "relaxed_in": "r²SCAN+U (U = 2.5 eV on Fe)", "starting_structure": "a calculated one from the Alexandria database"}, "ground_state": {"method": "r²SCAN+U", "program": "dft", "energy_above_hull_meV_per_atom": 84, "band_gap_eV": 2.45, "magnetic_order": "antiferromagnetic"}, "notes_on_the_results": {"notes": ["The remaining notes are on the crystal's structure and ground state.", "The crystal lies 84 meV per atom above another structure of this formula, one from the Materials Project in space group Pnma.", "In its magnetic order, a distortion strains the crystal by up to 0.8% and shifts atoms by up to 0.01 Å, which is averaged out in the structure that is given."]}, "run_times": {"this_property": ["HSE06 single point with band energies (28 atoms, 32 k-points, bands at 3 k-points, spin-polarised): 99 s on 16 vCPUs (Intel Xeon)."]}}